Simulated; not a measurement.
{"formula": "BiSbF8", "space_group": "P2_1/m", "property": "effective masses", "method": {"name": "r²SCAN+rVV10 without spin–orbit coupling or phonons, as the bare bands' conductivity masses, averaged over each edge's carriers at 300 K", "program": "The DFT code and BoltzTraP2 26.3.1"}, "notes": ["The layers lie in the bc plane.", "A carrier's mass is the harmonic mean over directions.", "The distance to the next band is the least at one k-point, among the states within 0.1 eV of the edge.", "Spin–orbit coupling on its heavy atoms can change the masses markedly.", "Values are capped at 50 mₑ. A heavier mass is only rough, and the interpolation's noise can make it far too light.", "Coordinates of k are in the reciprocal axes of the conventional cell.", "The remaining notes are on the crystal's structure and ground state.", "Without spin–orbit coupling, the gap in r²SCAN+rVV10 of a compound of Pb, Bi or Po can be far wider than the real one, as it is in PbTe and Bi₂Te₃.", "With spin–orbit coupling a gap in r²SCAN+rVV10 is usually too narrow, so it needn't be nearer the real one than the gap without."], "caution": "Some of these results are doubtful; see the notes after them.", "values": {"electron_mass_mₑ": 0.87, "electron_masses_by_direction_mₑ": {"at 2° from c": 0.59, "along b": 1.0, "at 2° from the normal to the bc plane": 1.3}, "electron_mass_within_layers_mₑ": 0.75, "electron_density_of_states_mass_mₑ": 0.89, "effective_density_of_conduction_states_at_300_K_per_cm3": 2.1e+19, "conduction_bottom_at": "zone-boundary point k = (0, 0, 0.5)", "distance_to_the_next_conduction_band_eV": 0.66, "hole_mass_mₑ": 5.5, "hole_masses_by_direction_mₑ": {"along b": 2.4, "along c": 8.3, "normal to the bc plane": "over 50"}, "hole_mass_within_layers_mₑ": 3.8, "hole_density_of_states_mass_mₑ": 6.5, "effective_density_of_valence_states_at_300_K_per_cm3": 4.1e+20, "valence_top_at": "Γ", "distance_to_the_next_valence_band_eV": 0.7}, "structure": {"cell": {"a": 6.265, "b": 6.631, "c": 7.128, "beta": 105.08}, "sites": [["Bi", "2e", 0.0764, 0.25, 0.4198], ["Sb", "2e", 0.6902, 0.25, 0.8118], ["F", "2e", -0.0454, 0.25, 0.7208], ["F", "2e", 0.446, 0.25, -0.0863], ["F", "2e", 0.506, 0.25, 0.5545], ["F", "2e", 0.8831, 0.25, 0.0679], ["F", "4f", 0.1954, 0.5309, 0.6088], ["F", "4f", 0.2868, 0.4659, 0.1986]], "relaxed_in": "r²SCAN+rVV10", "starting_structure": "a guess, made by putting other elements into another crystal's structure, and relaxing or resizing it with learned potentials"}, "ground_state": {"method": "r²SCAN+rVV10", "program": "dft", "energy_above_hull_meV_per_atom": 0, "magnetic_order": "none"}, "notes_on_the_results": {"notes": ["Holes, whose edge lies at Γ: 2.43 mₑ along b, 8.32 along c and 57 normal to the bc plane, with a harmonic mean of 5.46. Within the layers the mass runs from 2.43 mₑ along b to 8.32 along c, with a harmonic mean of 3.76. Their density-of-states mass, with all bands and valleys, is 6.46 mₑ. At the edge's own wavevector, the next band lies 1.12 eV lower. Among the states within 0.1 eV of the edge, that vertical distance falls to about 0.70 eV.", "The remaining notes are on the crystal's structure and ground state.", "The crystal's relaxation moved far from the starting structure.", "An estimate puts this formula's other structure higher. It rests on a stored DFT result in the DFT code's r²SCAN+D4, shifted by a fit to the scale of the DFT code's r²SCAN+rVV10. Only the shift depends on a structure that a learned potential relaxed."], "on_the_method": {"known_error": "We have no test on bands as narrow as its holes', whose masses depend strongly on the functional, and whose real carriers often hop as small polarons."}}, "run_times": {"this_property": ["r²SCAN+rVV10 single point with band energies, 5 runs (20 atoms, 36 k-points): from 13 s (bands at 63 k-points) to 25 s (bands at 320 k-points) on 16 vCPUs (AMD EPYC), summing to 97 s.", "BoltzTraP2, band interpolation and Boltzmann transport (20 atoms, 3 bands, 571 irreducible k-points): 5 s on 4 vCPUs (AMD EPYC).", "Together these used 26 vCPU-minutes."]}}